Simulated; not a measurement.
{"formula": "LiMnPu2O8", "space_group": "Cmmm", "property": "electric field gradients and quadrupole couplings", "method": {"name": "r²SCAN+U (U = 1.7 eV on Mn and 1 eV on Pu)", "program": "dft", "known_error": "In our tests on 74 crystals, none a known magnet or with a U, 83 quadrupole couplings lay typically 10% from the measured ones, but small ones can be far off, and in four salts with nearly degenerate d orbitals Fe's Mössbauer splittings were mostly 1.6 to 3 times too large."}, "notes": ["The gradients are for atoms at rest. Vzz is the tensor's principal value of largest size. A coupling is the size of eQVzz/h, for the isotope's tabulated quadrupole moment Q (Stone, IAEA, INDC(NDS)-0833, 2021). A site's number counts its element's sites in the structure's order.", "Spin–orbit coupling is left out, which can move the gradients at and beside Pu. In our tests it moved some heavy elements' by next to nothing, and Bi's in Bi₂Se₃ by over half.", "The gradients are those of the magnetic state, whose order, uneven filling of the orbitals or slight distortion can give a site a gradient or an asymmetry that the structure's symmetry forbids. Where it makes a site's atoms differ, the largest is given. An NQR line leaves out the hyperfine field of that order, which would split it.", "The remaining notes are on the crystal's structure and ground state.", "In our tests on oxides, the gap in r²SCAN with a U missed measured ones by 0.5 eV on average, and was about as often too wide as too narrow.", "r²SCAN+U can choose the wrong magnetic order, or give one to a crystal that really has none."], "caution": "Some of these results are doubtful; see the notes after them.", "values": {"sites": {"Li": {"Vzz_1e21_V_per_m2": -0.23, "asymmetry": 0.27, "isotope": "7Li", "quadrupole_coupling_size_MHz": 0.219, "highest_NQR_line_MHz": 0.111}, "Mn": {"Vzz_1e21_V_per_m2": -1.44, "asymmetry": 0.22, "Vzz_axis": "towards a neighbouring O", "isotope": "55Mn", "quadrupole_coupling_size_MHz": 11.5, "highest_NQR_line_MHz": 3.42}, "Pu": {"Vzz_1e21_V_per_m2": null}, "O1": {"Vzz_1e21_V_per_m2": -3.69, "asymmetry": 0.63, "isotope": "17O", "quadrupole_coupling_size_MHz": 2.29, "highest_NQR_line_MHz": 0.643}, "O2": {"Vzz_1e21_V_per_m2": -6.27, "asymmetry": 0.86, "isotope": "17O", "quadrupole_coupling_size_MHz": 3.88, "highest_NQR_line_MHz": 1.05}, "O3": {"Vzz_1e21_V_per_m2": 6.04, "asymmetry": 0.21, "isotope": "17O", "quadrupole_coupling_size_MHz": 3.74, "highest_NQR_line_MHz": 1.11}}}, "structure": {"cell": {"a": 6.447, "b": 6.437, "c": 6.945}, "sites": [["Li", "2a", 0, 0, 0], ["Mn", "2d", 0, 0, 0.5], ["Pu", "4l", 0, 0.5, 0.2459], ["O", "4i", 0, 0.3051, 0], ["O", "4j", 0, 0.2893, 0.5], ["O", "8o", 0.2058, 0, 0.2612]], "relaxed_in": "r²SCAN+U (U = 1.7 eV on Mn and 1 eV on Pu)", "starting_structure": "a calculated one from the Alexandria database"}, "ground_state": {"method": "r²SCAN+U", "program": "dft", "energy_above_hull_meV_per_atom": 200, "magnetic_order": "ferromagnetic", "kind_of_order_is_decided_in_this_method": false}, "notes_on_the_results": {"notes": ["In 10²¹ V/m², Vzz comes out as −79.4 (asymmetry 0.32) at Pu. That isn't given as a value, since the f shell may be partly filled, and this calculation can't be relied on for which of its orbitals are filled.", "By Löwdin's projections, Mn's d orbitals hold 4.99 electrons, and dxy + dx²−y² − (dxz + dyz)/2 − dz² is +0.31, with z along the axis of Vzz. These counts move charge from anions to cations, so they compare only between sites with like neighbours, and to about 0.03 electron. A positive imbalance makes Vzz more positive, but uneven p orbitals, which aren't counted, often outweigh it.", "Where the asymmetry is near 1, Vzz's sign and axis say little.", "The remaining notes are on the crystal's structure and ground state.", "The ground state's moments on plutonium are the spins alone, without the orbital moments that spin–orbit coupling brings. The real moments on plutonium, and their order, may be quite different, or they may vanish.", "A distortion to a lower symmetry strains the crystal by up to 0.9% and shifts atoms by up to 0.08 Å, which is averaged out in the structure that is given.", "The electrons with a U may settle in several states, and this is the lowest that a search found in this cell."]}, "run_times": {"this_property": ["r²SCAN+U single point with electric field gradients (24 atoms, 128 k-points, spin-polarised): 64 s on 16 vCPUs (Intel Xeon).", "r²SCAN+U single point (24 atoms, 128 k-points, spin-polarised): 92 s on 16 vCPUs (Intel Xeon).", "Together these used 42 vCPU-minutes."]}}